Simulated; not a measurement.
{"formula": "Sc2Co5GaB2", "space_group": "P4/mbm", "property": "magnetic moments under pressure", "method": {"name": "r²SCAN, from cells of slightly less and more volume with the shape and atoms relaxed, at 0 K", "program": "dft", "known_error": "In our tests of r²SCAN on three strongly magnetic metals, the net moment's fall with pressure was within 12% of the measured one in two of them, but three times too small in YFe₂, and in 29 crystals whose d ln m/d ln V was 1 or more, another meta-GGA found no magnetic order in half, and typically differed by a factor of two in the rest."}, "notes": ["The remaining notes are on the crystal's structure and ground state.", "r²SCAN can give a metal moments that are too large, or that the real one lacks, and can choose the wrong order."], "structure": {"cell": {"a": 8.716, "c": 2.917}, "sites": [["Sc", "4g", 0.1763, 0.6763, 0], ["Co", "2c", 0, 0.5, 0.5], ["Co", "8j", 0.0691, 0.2223, 0.5], ["Ga", "2a", 0, 0, 0], ["B", "4g", 0.3794, 0.8794, 0]], "relaxed_in": "r²SCAN", "starting_structure": "a calculated one from the Alexandria database"}, "values": {"log_moment_slope_with_log_volume": 4.55, "hydrostatic_bulk_modulus_GPa": 185}, "ground_state": {"method": "r²SCAN", "program": "dft", "energy_above_hull_meV_per_atom": 0, "magnetic_order": "antiferromagnetic"}, "notes_on_the_results": {"notes": ["With 2% less and more volume (steps of 0.02 in ln V), and the shape and atoms relaxed, in the same magnetic order, the pressure changes by +3.88 and −3.52 GPa, which is a bulk modulus of 185 GPa. Each 1% of volume changes a by 0.32% and c by 0.36%.", "The integral of the spin density's size, which is 0.29 μB per atom, changes by −8.83% when squeezed and by +9.39% when stretched, so d ln m/d ln V is 4.55."]}, "run_times": {"this_property": ["r²SCAN relaxation in a fixed cell, 7 runs (20 atoms, 384 k-points, spin-polarised): from 89 s (2 steps) to 3.4 min (1 step) on 16 vCPUs, summing to 18 min."]}}